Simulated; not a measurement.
{"formula": "LiBaAlBi2", "space_group": "I-4m2", "property": "relaxed structure and formation energy", "method": {"name": "r²SCAN+rVV10", "program": "dft"}, "notes": ["A learned potential took the relaxation's first steps, and DFT finished it. No distortion of lower symmetry was looked for, except any that an order of spins or orbitals brings, so the crystal may be unstable against one.", "The hull is built from a list of measured and predicted phases of these elements, in the same method. Most of those were relaxed by a learned potential and then loosely by DFT, which in a few left the potential's cell as it was.", "Without spin–orbit coupling, which lowers free atoms of Tl, Pb, Bi and Po, the cohesive energy is too high.", "The formation energy is relative to bcc Li, bcc Ba, fcc Al and rhombohedral Bi.", "Our list of phases has no other structure of this formula, so none was compared.", "Without spin–orbit coupling, the gap in r²SCAN+rVV10 of a compound of Pb, Bi or Po can be far wider than the real one, as it is in PbTe and Bi₂Te₃.", "With spin–orbit coupling a gap in r²SCAN+rVV10 is usually too narrow, so it needn't be nearer the real one than the gap without."], "caution": "Some of these results are doubtful; see the notes after them.", "structure": {"cell": {"a": 4.481, "c": 14.661}, "sites": [["Li", "2a", 0, 0, 0], ["Ba", "2c", 0, 0.5, 0.25], ["Al", "2b", 0, 0, 0.5], ["Bi", "4f", 0, 0.5, 0.6187]], "relaxed_in": "r²SCAN+rVV10", "before_relaxation": {"source": "a guess, made by putting other elements into another crystal's structure, and relaxing or resizing it with learned potentials", "space_group": "I-4m2", "cell": {"a": 4.494, "c": 14.784}, "sites": [["Li", "2a", 0, 0, 0], ["Ba", "2c", 0, 0.5, 0.25], ["Al", "2b", 0, 0, 0.5], ["Bi", "4f", 0, 0.5, 0.618]]}}, "values": {"formation_energy_eV_per_atom": -0.68, "energy_above_hull_meV_per_atom": 0, "cohesive_energy_eV_per_atom": 3.22, "band_gap_eV": 0.28, "gap_is_direct": true, "least_direct_gap_eV": 0.28, "density_g_per_cm3": 6.65, "volume_Å3_per_atom": 29.43, "magnetic_order": "none", "formation_energy_with_spin_orbit_eV_per_atom": -0.657, "band_gap_with_spin_orbit_eV": 0.0, "states_at_fermi_level_with_spin_orbit_per_eV_per_atom": null, "dimensions_of_bonding": 3, "is_polar": false, "nearest_neighbours_Å": {"Al–Bi": 2.84, "Li–Bi": 2.84, "Ba–Bi": 3.71}, "neighbours": {"Li": "4 Bi at 2.84 Å and 4 Al at 3.17 Å", "Ba": "8 Bi at 3.71 Å [cube]", "Al": "4 Bi at 2.84 Å and 4 Li at 3.17 Å", "Bi": "2 Li at 2.84 Å, 2 Al at 2.84 Å and 4 Ba at 3.71 Å"}, "shortest_distances_of_other_pairs_Å": {"Bi–Bi": 3.85}, "lowest_mixture_of_other_formulas": [{"formula": "Li2BaBi2", "space_group": "P4/nmm", "share_of_atoms": 0.5, "formation_energy_eV_per_atom": -0.837, "structure_is_from": "OQMD"}, {"formula": "BaBi2", "space_group": "P2_1/m", "share_of_atoms": 0.3, "formation_energy_eV_per_atom": -0.817, "structure_is_by_analogy": true}, {"formula": "Al", "share_of_atoms": 0.2}], "energy_above_that_mixture_meV_per_atom": -17}, "notes_on_the_results": {"notes": ["The values with spin–orbit coupling rest on a further run, with no atom moved. All the others leave it out. In our tests on four compounds of Pb, formation energies lay 0.12 eV per atom below measured enthalpies on average without the coupling, and 0.03 below with it. Its states at the Fermi level have no value with spin–orbit coupling, since the mesh of k-points doesn't resolve so few.", "With a gap as narrow as this crystal's, r²SCAN+rVV10 can put the wrong valley lowest, as it does in Ge.", "The relaxed crystal is itself among the listed phases, one built by analogy with a form of LiBaInBi₂.", "No moments survive from a start with parallel spins.", "The band gap is direct, at Γ.", "With spin–orbit coupling it has no gap, as the valence and conduction bands overlap by at least 0.02 eV."], "on_the_method": {"known_error": "On compounds with a large volume per atom in our tests, it missed measured formation enthalpies by 0.06 eV per atom and volumes by 1.7% on average. Its competing phases and elements may have used any of our builds. Put on one zero, their energies agreed within 0.13 meV per atom in nine of ten, but about one magnetic run in fifty ended in another state."}}, "run_times": {"relaxation_and_ground_state": ["The learned potential PET-MAD, first guess at the structure, which DFT may not use (5 atoms): 13 s on 4 vCPUs (Intel Xeon).", "r²SCAN+rVV10 single point, 5 runs (5 atoms): from 6 s (72 k-points, light settings) to 9 s (243 k-points) on 4 vCPUs (Intel Xeon), summing to 37 s.", "r²SCAN+rVV10 relaxation (5 atoms, 147 k-points, 5 steps): 13 s on 4 vCPUs (Intel Xeon).", "r²SCAN+rVV10 single point with band energies, 3 runs (5 atoms, 147 k-points): from 8 s (bands at 12 k-points) to 17 s (bands at 87 k-points) on 4 vCPUs (Intel Xeon), summing to 33 s.", "r²SCAN+rVV10+SOC single point with band energies (5 atoms, 72 k-points, bands at 11 k-points): 16 s on 4 vCPUs (Intel Xeon).", "r²SCAN+rVV10+SOC single point with density of states (5 atoms, 147 k-points, 1,176-point k-mesh for the density of states): 15 s on 16 vCPUs (Intel Xeon).", "Together these used 11 vCPU-minutes."]}}